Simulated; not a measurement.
{"formula": "FeSi", "space_group": "P2_13", "property": "the optical frequencies, with the atoms that move in each", "method": {"name": "lattice dynamics at Γ, starting from the crystal as relaxed in optB88-vdW", "program": "VASP 6.6.1", "run_in": "optB88-vdW", "as_run": ["VASP calculated the vibrations at Γ from displacements in optB88-vdW, for the relaxed crystal."], "in_general": "The harmonic frequencies at the zone centre of the primitive cell are calculated in the ground state's own method and magnetic order, for a metal or an insulator. They leave out the longitudinal shift, anharmonicity and the rest of the zone, so they can't show that a crystal is stable. Against 15 or more crystals' measurements, r²SCAN's and HSE06's highest frequency was typically 2 or 3% off, more if soft. Our DFT code gives the force constants, or VASP the forces on displaced atoms, from which our own scripts take them. The scripts impose the crystal's symmetry and the acoustic sum rule, and find the modes."}, "notes": ["VASP calculated the vibrations at Γ from displacements in optB88-vdW, for the relaxed crystal."], "structure": {"cell": {"a": 4.458}, "sites": [["Fe", "4a", 0.1157, 0.1157, 0.1157], ["Si", "4a", 0.4102, 0.4102, 0.4102]], "relaxed_in": "optB88-vdW", "starting_structure": "a calculated one from the Materials Project"}, "values": {"lowest_optical_vibration_at_Γ_in_cm⁻¹": 206, "highest_vibration_at_Γ_without_the_longitudinal_shift_in_cm⁻¹": 458}, "notes_on_the_results": {"notes": ["Optical vibrations at Γ in cm⁻¹, each with the element that has the largest share of its kinetic energy: 206 (×2, 55% Fe), 226 (×3, 65% Fe), 228 (98% Fe), 296 (×3, 66% Fe), 333 (×3, 51% Si), 334 (×2, 55% Si), 354 (×3, 65% Si), 395 (98% Si), 458 (×3, 82% Si). In a polar crystal these are the transverse frequencies.", "Each element's frequency in cm⁻¹, if one of its atoms moved in every primitive cell, all in step, with the other atoms held, as a root mean square over sites and directions: Fe 271 and Si 340. The root mean square of all the frequencies at Γ, with the three acoustic ones as zero, is 308 cm⁻¹."]}, "run_times": {"this_calculation": ["VASP, optB88-vdW forces in one displaced cell for Γ phonons, 4 runs (8 atoms, 432 k-points): 3.0 to 4.5 min each on 16 vCPUs, summing to 15 min."]}}